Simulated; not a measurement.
{"formula": "Zr2VAuN", "space_group": "P4/mmm", "property": "relaxed structure and formation energy", "method": {"name": "r²SCAN", "program": "our DFT code", "known_error": "On magnetic metals in our tests, it missed measured formation enthalpies by 0.08 eV per atom and volumes by 2% on average. Its competing phases and elements may have used any of our builds. Put on one zero, their energies agreed within 0.13 meV per atom in nine of ten, but about one magnetic run in fifty ended in another state."}, "notes": ["A learned potential took the relaxation's first steps, and DFT finished it. No distortion of lower symmetry was looked for, except any that an order of spins or orbitals brings, so the crystal may be unstable against one.", "The values with spin–orbit coupling rest on a further run, with no atom moved and the spins started along c. All the others leave it out. In our tests on six compounds, our DFT code and VASP differed by 0.01 eV per atom on average in the coupling's effect on the formation energy.", "The hull is built from a list of measured and predicted phases of these elements, in the same method. Most of those were relaxed by a learned potential and then loosely by DFT, which in a few left the potential's cell as it was.", "In our tests the cohesive energies of 22 transition metals missed by 0.4 eV per atom on average, and a compound carries its elements' errors in proportion.", "The states at the Fermi level are averaged over about 0.1 eV.", "The formation energy is relative to ω-Zr (lower in r²SCAN than its usual form), bcc V, fcc Au and N₂ molecules.", "Our list of phases has no other structure of this formula, so none was compared.", "r²SCAN can give a metal moments that are too large, or that the real one lacks, and can choose the wrong order."], "structure": {"cell": {"a": 4.453, "c": 4.04}, "sites": [["Zr", "2e", 0, 0.5, 0.5], ["V", "1a", 0, 0, 0], ["Au", "1c", 0.5, 0.5, 0], ["N", "1b", 0, 0, 0.5]], "relaxed_in": "r²SCAN", "before_relaxation": {"source": "a calculated one from the Alexandria database", "space_group": "P4/mmm", "cell": {"a": 4.549, "c": 3.901}, "sites": [["Zr", "2e", 0, 0.5, 0.5], ["V", "1a", 0, 0, 0], ["Au", "1c", 0.5, 0.5, 0], ["N", "1b", 0, 0, 0.5]]}}, "values": {"formation_energy_eV_per_atom": -1.04, "energy_above_hull_meV_per_atom": 17, "cohesive_energy_eV_per_atom": 5.89, "band_gap_eV": 0.0, "states_at_fermi_level_per_eV_per_atom": 0.38, "unenhanced_sommerfeld_coefficient_mJ_per_K2_per_mol_of_atoms": 0.9, "density_g_per_cm3": 9.21, "volume_Å3_per_atom": 16.02, "magnetic_order": "antiferromagnetic", "kind_of_order_is_decided_in_this_method": true, "net_moment_μB_per_formula_unit": 0.0, "formation_energy_with_spin_orbit_eV_per_atom": -1.06, "band_gap_with_spin_orbit_eV": 0.0, "states_at_fermi_level_with_spin_orbit_per_eV_per_atom": 0.38, "dimensions_of_bonding": 3, "is_polar": false, "nearest_neighbours_Å": {"V–N": 2.02, "Zr–N": 2.23, "Zr–Au": 3.01}, "neighbours": {"Zr": "2 N at 2.23 Å (180° apart), 4 V at 3.01 Å, 4 Au at 3.01 Å and 4 Zr at 3.15 Å", "V": "2 N at 2.02 Å (180° apart), 8 Zr at 3.01 Å and 4 Au at 3.15 Å", "Au": "8 Zr at 3.01 Å and 4 V at 3.15 Å [cuboctahedron]", "N": "2 V at 2.02 Å (180° apart) and 4 Zr at 2.23 Å [NV₂Zr₄ octahedron]"}, "lowest_mixture_of_other_formulas": [{"formula": "Zr2AuN", "space_group": "Cmcm", "share_of_atoms": 0.8, "formation_energy_eV_per_atom": -1.321, "structure_is_from": "Alexandria"}, {"formula": "V", "share_of_atoms": 0.2}], "energy_above_that_mixture_meV_per_atom": 17}, "run_times": {"relaxation_and_ground_state": ["The learned potential PET-OMat, first guess at the structure, which DFT may not use (5 atoms): 10 s on 4 vCPUs (AMD EPYC).", "Our DFT code, r²SCAN single point, 10 runs: from 8 s (5 atoms, 384 k-points, light settings) to 50 s (10 atoms, 512 k-points, spin-polarised) on 4 vCPUs (Intel Xeon), summing to 3.9 min.", "Our DFT code, r²SCAN relaxation, 2 runs (5 atoms): 19 s (432 k-points, 6 steps) and 71 s (490 k-points, spin-polarised, 9 steps) on 4 vCPUs (Intel Xeon).", "Our DFT code, r²SCAN relaxation, 4 runs (spin-polarised): from 7 s (10 atoms, 216 k-points, 4 steps) to 20 s (10 atoms, 216 k-points, 7 steps) on 16 vCPUs, summing to 59 s.", "Our DFT code, r²SCAN single point with band energies (10 atoms, 512 k-points, bands at 148 k-points, spin-polarised): 37 s on 16 vCPUs (Intel Xeon).", "Our DFT code, r²SCAN single point with density of states (10 atoms, 128 k-points, 1,024-point k-mesh for the density of states, spin-polarised): 7 s on 16 vCPUs (AMD EPYC).", "Our DFT code, r²SCAN+SOC single point with density of states (10 atoms, 128 k-points, 1,024-point k-mesh for the density of states): 37 s on 16 vCPUs (Intel Xeon).", "Together these used 60 vCPU-minutes."]}}